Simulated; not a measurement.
{"formula": "CaNp4O12", "space_group": "C2/m", "property": "electric field gradients and quadrupole couplings", "method": {"name": "r²SCAN+U (U = 1 eV on Np)", "program": "dft", "known_error": "In our tests on 74 crystals, none a known magnet or with a U, 83 quadrupole couplings lay typically 10% from the measured ones, but small ones can be far off, and in four salts with nearly degenerate d orbitals Fe's Mössbauer splittings were mostly 1.6 to 3 times too large."}, "notes": ["The gradients are for atoms at rest. Vzz is the tensor's principal value of largest size. A coupling is the size of eQVzz/h, for the isotope's tabulated quadrupole moment Q (Stone, IAEA, INDC(NDS)-0833, 2021). A site's number counts its element's sites in the structure's order.", "Spin–orbit coupling is left out, which can move the gradients at and beside Np. In our tests it moved some heavy elements' by next to nothing, and Bi's in Bi₂Se₃ by over half.", "The gradients are those of the magnetic state, whose order, uneven filling of the orbitals or slight distortion can give a site a gradient or an asymmetry that the structure's symmetry forbids. Where it makes a site's atoms differ, the largest is given. An NQR line leaves out the hyperfine field of that order, which would split it.", "The remaining notes are on the crystal's structure and ground state.", "The ground state's moments on neptunium are the spins alone, without the orbital moments that spin–orbit coupling brings. The real moments on neptunium, and their order, may be quite different, or they may vanish.", "With spin–orbit coupling a gap in r²SCAN+U is usually too narrow, so it needn't be nearer the real one than the gap without.", "r²SCAN+U can choose the wrong magnetic order, or give one to a crystal that really has none.", "With a U, an order of the f orbitals can distort a crystal far more than it really does."], "caution": "Some of these results are doubtful; see the notes after them.", "values": {"sites": {"Ca": {"Vzz_1e21_V_per_m2": 2.77, "asymmetry": 0.5, "isotope": "43Ca", "quadrupole_coupling_size_MHz": 2.73, "highest_NQR_line_MHz": 0.569}, "Np1": {"Vzz_1e21_V_per_m2": null}, "Np2": {"Vzz_1e21_V_per_m2": null}, "O1": {"Vzz_1e21_V_per_m2": -3.81, "asymmetry": 0.7, "Vzz_axis": "at 79° to its shortest bond (to Np)", "isotope": "17O", "quadrupole_coupling_size_MHz": 2.36, "highest_NQR_line_MHz": 0.654}, "O2": {"Vzz_1e21_V_per_m2": 4.45, "asymmetry": 0.63, "Vzz_axis": "along b", "isotope": "17O", "quadrupole_coupling_size_MHz": 2.75, "highest_NQR_line_MHz": 0.775}, "O3": {"Vzz_1e21_V_per_m2": 4.45, "asymmetry": 0.34, "Vzz_axis": "towards a neighbouring Np", "isotope": "17O", "quadrupole_coupling_size_MHz": 2.76, "highest_NQR_line_MHz": 0.809}, "O4": {"Vzz_1e21_V_per_m2": 4.26, "asymmetry": 0.19, "Vzz_axis": "towards a neighbouring Np", "isotope": "17O", "quadrupole_coupling_size_MHz": 2.63, "highest_NQR_line_MHz": 0.785}}}, "structure": {"cell": {"a": 11.31, "b": 8.251, "c": 8.084, "beta": 132.66}, "sites": [["Ca", "2a", 0, 0, 0], ["Np", "4e", 0.25, 0.25, 0], ["Np", "4f", 0.25, 0.25, 0.5], ["O", "4i", 0.214, 0, 0.4039], ["O", "4i", 0.2356, 0, 0.0427], ["O", "8j", 0.0246, 0.2519, 0.8361], ["O", "8j", 0.2068, 0.2115, 0.6972]], "relaxed_in": "r²SCAN+U (U = 1 eV on Np)", "starting_structure": "a calculated one from the Alexandria database"}, "ground_state": {"method": "r²SCAN+U", "program": "dft", "energy_above_hull_meV_per_atom": 69, "magnetic_order": "antiferromagnetic"}, "notes_on_the_results": {"notes": ["In 10²¹ V/m², Vzz comes out as +37.1 (asymmetry 0.76) at Np1 and +44.9 (asymmetry 0.83) at Np2. That isn't given as a value, since the f shell may be partly filled, and this calculation can't be relied on for which of its orbitals are filled.", "By Löwdin's projections, O2's p orbital along the axis of Vzz holds 1.47 electrons, and the two across it 1.64 each on average; O3's p orbital along the axis of Vzz holds 1.45 electrons, and the two across it 1.61 each on average; O4's p orbital along the axis of Vzz holds 1.45 electrons, and the two across it 1.61 each on average. These counts move charge from anions to cations, so they compare only between sites with like neighbours, and to about 0.03 electron. In our tests an imbalance of under 0.2 electron followed the gradient poorly.", "Where the asymmetry is near 1, Vzz's sign and axis say little.", "The remaining notes are on the crystal's structure and ground state.", "The crystal's relaxation began in space group I4/mmm with 17 atoms in the primitive cell, and didn't keep that symmetry.", "The electrons with a U may settle in several states, and this is the lowest that a search found in this cell."]}, "run_times": {"this_property": ["r²SCAN+U single point with electric field gradients (17 atoms, 150 k-points, spin-polarised): 2.0 min on 16 vCPUs (Intel Xeon).", "r²SCAN+U single point (17 atoms, 150 k-points, spin-polarised): 2.0 min on 16 vCPUs (Intel Xeon).", "Together these used 65 vCPU-minutes."]}}